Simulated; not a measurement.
{"property": "core-level binding energies and their shifts (XPS)", "surface": "bare amorphous InGaZnO₄", "species": "AsH3 (arsine), adsorbed whole. Its As is bonded to 1 Zn of the surface.", "structure_from": "r²SCAN+rVV10 in our DFT code relaxed it, after a search with a learned potential. It's the lowest structure found in which the adsorbate stays whole, and its reactions, which may lead lower, weren't searched for. In that functional it lies at -1.00 eV from the clean slab and the free adsorbate.", "series": ["Core levels after adsorption of the hydrides of Ge, As, Se and Br on bare amorphous InGaZnO₄, changing the element", "Core levels after adsorption of the hydrides of group 15 on bare amorphous InGaZnO₄, changing the element"], "slab": "The slab was cut from a glass that the learned potential PET-MAD-S 1.6 quenched from the melt, and that r²SCAN+rVV10 relaxed to zero stress. Its lower part is held, and carries three split water molecules. That potential placed the water, and annealed the slab, and r²SCAN+rVV10 then chose among several forms. Here its cell has 51 O, 12 Zn, 12 In, 12 Ga, 9 H and As in all, on 1.16 nm², which makes 0.86 of the added species per nm². This is one patch of 1.2 nm² of one glass, whose sites differ from each other and from other patches'.", "definition": "A binding energy is the energy that takes one electron out of that atom's core shell, with the other electrons relaxed and the nuclei held, as in the main line of an X-ray photoelectron spectrum (XPS). It counts from the clean face's vacuum level, with the substrate's own lines held where they are on the clean face, as spectra are aligned in practice. A measured spectrum counts from the sample's Fermi level, and so lies several eV lower, so it's the distances between the lines here, the substrate's included, that compare with one. A shift is this line less the other, so that a positive one is a higher binding energy. Its initial-state part is the change in the depth of the shell's Kohn–Sham level without a hole, and its final-state part is the rest, which is negative where the hole is better screened. Satellites, multiplets and vibrations are left out.", "method": "Plane-wave PAW DFT in VASP 6.6.1, in r²SCAN, HSE06 and PBEsol, all on that one structure, with a cutoff of 450 eV, real-space projectors, Gaussian smearing of 0.05 eV, the Γ point, and the Coulomb kernel cut off across the vacuum. The PAW files are O, Zn, In_d, Ga_d, H and As_GW. Each energy is the difference of two self-consistent total energies, with and without the hole (ΔSCF). The hole is spherical and has no spin, and the rest of the core is frozen. The runs have no spin. The electron leaves the slab. Our own classical correction turns the thin slab, with a hole in every cell, into a thick solid with one hole. It treats the hole as a charge in a layered dielectric (after Komsa and Pasquarello, Phys. Rev. Lett. 110, 095505, 2013), whose permittivity is the slab's own answer to a field in r²SCAN. With a hole the bands' fillings are held, with few or no empty bands, so VASP's warnings of too few bands and of their order are expected. The energy is minimised until a step gains under 3 meV, or for at most 16 steps (twice, if those still gain over 30), in PBEsol from the ground state's orbitals, and then in each other functional from the last one's. That aims at the state which grows out of the ground state, though where the hole pulls an empty level down, electrons can drift into it. Charges are Bader's, from critic2, and count the hole's own. They're only a rough guide to a shift, since a hole makes its atom's basin swell, and the border between two atoms of one element moves easily. So a species' gain of Bader electrons overstates what the hole draws from the slab, most of all where its atom is bonded to the surface. A bond here is a distance within about 0.4 Å of the sum of two covalent radii.", "scale": "The calculation gives only differences, so each functional is made to match one measured line of each element, which no shift depends on: As 3d5/2 at 41.7 eV from the Fermi level in arsenic (as given by the X-Ray Data Booklet), with HSE06 made to match r²SCAN on AsH3 gas instead; Zn 2p3/2 at 1021.8 eV from the Fermi level in zinc (as given by the X-Ray Data Booklet), with HSE06 made to match r²SCAN on ZnMe2 gas instead; Ga 2p3/2 at 1116.4 eV from the Fermi level in gallium (as given by the X-Ray Data Booklet), with HSE06 made to match r²SCAN on GaMe3 gas instead; In 3d5/2 at 443.9 eV from the Fermi level in indium (as given by the X-Ray Data Booklet), with HSE06 made to match r²SCAN on InMe3 gas instead; O 1s at 539.9 eV in H2O gas (as given by Ozaki et al., 2016). ", "known_errors": "Our lab check was on OH, water and small molecules on oxides, half of them on TiO₂. r²SCAN missed 14 measured shifts between two lines of one element in one sample by 0.30 eV on average, or 11% of their mean size (HSE06 by 0.31 eV and PBEsol by 0.29 eV), and by 1.1 at most, and had the right sign in 14 of the 14 of 0.2 eV or more. It missed 4 distances between lines of unlike elements by 0.34 eV on average, or 0.16% (HSE06 by 0.26 eV and PBEsol by 0.53 eV), and by 0.5 at most. That met our own marks. It had no case like this one, with such a species on this sort of substrate, so these values' errors may be larger. The scale of As, Zn, Ga and In is set in a metallic crystal, and carries over to other materials less well. On such scales r²SCAN's binding energies of gases were off from measurements by -0.1 to +0.1 eV for Sn, -1.2 to -0.3 eV for Ti, -1.1 to -0.3 eV for Cr, +0.3 to +0.4 eV for Fe and +0.2 to +0.9 eV for Co (at most 0.3%), and no other element was tested. A distance between such a line and another element's has that error too, and shifts between like compounds should be surer. On the molecules by which we chose the PAW files, r²SCAN's shifts differed on average from those of all-electron PySCF, whose whole core relaxes, by 0.07 eV for As (3%; 3 molecules; 0.03 eV in the final-state part alone), 0.14 eV for Zn (6%; 3 molecules; 0.29 eV in the final-state part alone), 0.04 eV for Ga (2%; 4 molecules; 0.29 eV in the final-state part alone), 0.04 eV for In (2%; 3 molecules; 0.08 eV in the final-state part alone) and 0.03 eV for O (2%; 8 molecules; 0.05 eV in the final-state part alone). In tests on a few insulators and semiconductors, a line moved by 0.03 eV on average and 0.16 at most with the holes twice as far apart, at the same coverage (21 holes, in PBEsol); by 0.03 eV on average and 0.10 at most with a thicker slab (9 holes, in PBEsol); by 0.01 eV on average and 0.08 at most with a finer k-mesh (15 holes, in PBEsol); by 0.03 eV on average and 0.13 at most with a cutoff of 600 eV and exact projectors (9 holes, in r²SCAN). Between our thin slabs of one compound, the distance of the substrate's own lines from each other varies by up to about 0.4 eV (0.7 in SrTiO₃). No shift of a surface species from a free molecule was checked against measurements, and such a one also has the error of the face's vacuum level. The lines are for this coverage, and include the field of the species in the other cells. In three PBEsol tests outside metals, a quarter of the coverage moved a line by 0.14 to 0.37 eV, or 14 to 27% of the species' change to the vacuum level. A line also depends on its structure: bonds 0.02 Å shorter moved one molecule's Hf 4f by 0.22 eV.", "substrate": {"about": "Its own lines are of a hole on one atom near the clean slab's middle, which is only 5 Å under its outermost atoms, moved by their initial-state shifts to the mean of that element's atoms there.", "binding_energy_eV": {"In 3d5/2": {"r²SCAN": 450.38, "HSE06": 450.5, "PBEsol": 450.19}, "Ga 2p3/2": {"r²SCAN": 1123.01, "HSE06": 1123.15, "PBEsol": 1122.76}, "Zn 2p3/2": {"r²SCAN": 1027.16, "HSE06": 1027.3, "PBEsol": 1027.0}, "O 1s": {"r²SCAN": 536.04, "HSE06": 536.05, "PBEsol": 536.09}}, "standard_deviation_of_those_atoms'_levels_in_r²SCAN_eV": {"In": 0.25, "Ga": 0.2, "Zn": 0.23, "O": 0.27}, "electronic_permittivity_in_the_slab's_middle_in_r²SCAN": 4.2, "change_of_the_vacuum_level_from_the_clean_face's_in_r²SCAN_eV": -0.86}, "lines": [{"line": "As 3d5/2", "atom": "As1", "which_is": "As in AsH3, bonded to 3 H, and to Zn of the surface", "atoms_like_it_with_itself": 1, "bond_lengths_ang": {"H": [1.49, 1.5, 1.5], "surface Zn": [2.49]}, "height_over_the_clean_face's_outermost_heavy_atom_ang": 0.8, "binding_energy_eV": {"r²SCAN": 49.67, "HSE06": 49.77, "PBEsol": 49.47}, "shifts": [{"from": "free AsH3's As bonded to 3 H", "eV": {"r²SCAN": 0.72, "HSE06": 0.83, "PBEsol": 0.57}, "initial-state_part_in_r²SCAN_eV": 2.33, "final-state_part_in_r²SCAN_eV": -1.61}], "in_r²SCAN": {"bader_charge_without_and_with_the_hole_e": [0.73, 0.5], "species'_gain_of_bader_electrons_with_the_hole": 0.27, "correction_for_the_hole's_images_already_included_eV": 2.95}}, {"line": "Zn 2p3/2", "atom": "Zn2", "which_is": "surface Zn bonded to 3 O, and to As of the species", "atoms_like_it_with_itself": 1, "bond_lengths_ang": {"O": [1.9, 1.95, 2.03], "species As": [2.49]}, "height_over_the_clean_face's_outermost_heavy_atom_ang": -1.6, "binding_energy_eV": {"r²SCAN": 1027.69, "HSE06": 1027.82, "PBEsol": 1027.56}, "shifts": [{"from": "the substrate's own line", "eV": {"r²SCAN": 0.53, "HSE06": 0.52, "PBEsol": 0.56}, "initial-state_part_in_r²SCAN_eV": 0.67, "final-state_part_in_r²SCAN_eV": -0.14}], "in_r²SCAN": {"bader_charge_without_and_with_the_hole_e": [1.18, 1.74], "correction_for_the_hole's_images_already_included_eV": 2.63}}], "agreement_of_the_functionals": {"shifts_whose_sign_they_agree_on": 2, "shifts_whose_sign_they_disagree_on": 0, "their_mean_span": "0.15 eV, or 24% of the shifts' mean size"}, "clean_face's_top_atoms'_binding_energies_in_r²SCAN_eV": ["Zn bonded to 3 O, 3.0 Å deep: 1027.48", "Zn bonded to 3 O, 1.9 Å deep: 1028.13"], "structure": {"about": "In Å, with z along the outward normal. The atoms with lines are numbered, and the rest of the species and the slab's nearest atoms follow.", "cell_ang": [[10.829, 0.0, 0.0], [0.318, 10.751, 0.0], [0.0, 0.0, 24.0]], "atoms": ["As1 0.00 0.00 0.00", "Zn2 -0.01 0.67 -2.40", "H 0.54 -1.32 0.45", "H 0.75 0.89 0.95", "H -1.31 -0.04 0.71", "O 0.31 2.50 -2.77", "O -1.87 0.45 -2.97", "O 1.30 -0.60 -3.29", "O -1.87 -2.22 -1.13", "O 1.08 -3.33 -1.65", "Ga -2.31 -1.28 -2.65", "Ga 0.81 -0.92 -5.06", "In 1.57 2.58 -4.50", "O 0.91 0.86 -5.62", "Zn 2.26 -2.14 -2.38", "O -1.03 -2.40 -3.60", "Ga -0.79 3.96 -3.11", "Zn 3.32 0.22 -3.15", "Ga -0.77 -3.37 -2.05", "O 3.12 2.06 -3.11", "In -2.64 1.75 -4.47"]}, "run_times": ["the ground state of a slab in VASP, in PBEsol and then r²SCAN and then HSE06, with its answer to a field (97 atoms): 1,347 s on 16 vCPUs (AMD EPYC).", "a core hole of a slab in VASP, in PBEsol and then r²SCAN and then HSE06, 2 runs (97 atoms): 691 to 863 s each on 16 vCPUs (AMD EPYC)."]}